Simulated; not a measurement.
{"formula": "Ba2Sr5Ca2", "space_group": "C2/m", "property": "magnetic ground state among collinear orders", "method": {"name": "r²SCAN", "program": "dft", "known_error": "On metals with no moment on V to Ni or in an f shell in our tests, it told rightly whether a magnet has a net moment or is an antiferromagnet in 4 of 7, gave moments to 7 of 18 that have no magnetic order, and made weak magnets' moments several times too large. Its competing phases and elements may have used any of our builds. Put on one zero, their energies agreed within 0.13 meV per atom in nine of ten, but about one magnetic run in fifty ended in another state."}, "notes": ["The moments are spins alone, and a site's is that within a sphere whose radius is about 0.4 of its atom's shortest bond.", "A label such as Sr3 counts that element's sites, in the structure's order."], "caution": "Some of these results are doubtful; see the notes after them.", "structure": {"cell": {"a": 20.107, "b": 4.174, "c": 12.422, "beta": 102.39}, "sites": [["Ba", "4i", 0.4949, 0, 0.3162], ["Sr", "2a", 0, 0, 0], ["Sr", "4i", 0.1677, 0, 0.5552], ["Sr", "4i", 0.1763, 0, 0.2221], ["Ca", "4i", 0.1768, 0, 0.8921]], "relaxed_in": "r²SCAN", "starting_structure": "a calculated one from the Alexandria database"}, "values": {"magnetic_order": "antiferromagnetic", "kind_of_order_is_decided_in_this_method": true, "net_moment_μB_per_formula_unit": 0.0}, "ground_state": {"method": "r²SCAN", "program": "dft", "energy_above_hull_meV_per_atom": 61}, "notes_on_the_results": {"notes": ["By their coarse meshes of k-points, the list's energies can be several meV off.", "Spins are parallel out to 6.16 Å, and opposed in all of the Ba–Ba pairs at 7.90 Å and in none at 8.35 Å. Only some starts reach its moments, and DFT often gives such a metal moments that the real one lacks, so this one's may not be real.", "This is the lowest state found from seven collinear starts. The list's distances and energies, per Ba, are from rougher runs with fewer k-points, on the structure relaxed from parallel spins. With the two compared states relaxed and with the full k-points, this state lies 19.7 meV per Ba below the state with weak moments."]}}